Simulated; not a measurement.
{"formula": "CaSiO3", "space_group": "P-1", "property": "relaxed structure and formation energy", "method": {"name": "r²SCAN", "program": "dft", "known_error": "On oxides and halides in our tests, it missed measured formation enthalpies by 0.07 eV per atom and volumes by 1% on average. Its competing phases and elements may have used one too. Put on one zero, their energies agreed within 0.13 meV per atom in nine of ten, but about one magnetic run in fifty ended in another state."}, "notes": ["A learned potential took the relaxation's first steps, and DFT finished it. No distortion of lower symmetry was looked for, except any that an order of spins or orbitals brings, so the crystal may be unstable against one.", "The hull is built from a list of measured and predicted phases of these elements, in the same method. Most of those were relaxed by a learned potential and then loosely by DFT, which in a few left the potential's cell as it was.", "A label such as Ca1 counts that element's sites, in the structure's order.", "The formation energy is relative to fcc Ca, diamond Si and O₂ molecules.", "The gap in r²SCAN is typically 20 to 30% too narrow, by our tests."], "structure": {"cell": {"a": 7.075, "b": 7.32, "c": 7.925, "alpha": 103.42, "beta": 95.33, "gamma": 90.05}, "sites": [["Ca", "2i", 0.0289, 0.2509, 0.0054], ["Ca", "2i", 0.2602, 0.9235, 0.6996], ["Ca", "2i", 0.2633, 0.4293, 0.7039], ["Si", "2i", 0.2302, 0.5462, 0.3152], ["Si", "2i", 0.2308, 0.1119, 0.3149], ["Si", "2i", 0.4434, 0.7763, 0.103], ["O", "2i", 0.0346, 0.5634, 0.1983], ["O", "2i", 0.0357, 0.036, 0.1963], ["O", "2i", 0.2348, 0.1266, 0.5183], ["O", "2i", 0.2358, 0.6328, 0.5199], ["O", "2i", 0.2724, 0.3208, 0.2801], ["O", "2i", 0.2998, 0.731, 0.9288], ["O", "2i", 0.3298, 0.2267, 0.9021], ["O", "2i", 0.4063, 0.6293, 0.2296], ["O", "2i", 0.4075, 0.9877, 0.2273]], "relaxed_in": "r²SCAN", "before_relaxation": {"source": "a measured one from the Crystallography Open Database", "space_group": "P-1", "cell": {"a": 7.065, "b": 7.32, "c": 7.926, "alpha": 103.43, "beta": 95.22, "gamma": 90.06}, "sites": [["Ca", "2i", 0.0269, 0.2504, 0.0033], ["Ca", "2i", 0.2606, 0.9227, 0.6983], ["Ca", "2i", 0.264, 0.4292, 0.7024], ["Si", "2i", 0.2309, 0.5458, 0.3151], ["Si", "2i", 0.2316, 0.1125, 0.3149], ["Si", "2i", 0.4439, 0.7764, 0.1027], ["O", "2i", 0.0359, 0.5615, 0.1986], ["O", "2i", 0.0372, 0.0384, 0.1966], ["O", "2i", 0.2345, 0.1261, 0.5168], ["O", "2i", 0.2352, 0.6323, 0.5181], ["O", "2i", 0.2746, 0.3215, 0.2817], ["O", "2i", 0.3012, 0.7312, 0.9295], ["O", "2i", 0.3296, 0.2266, 0.9018], ["O", "2i", 0.4062, 0.6296, 0.2287], ["O", "2i", 0.4069, 0.9874, 0.2265]]}}, "values": {"formation_energy_eV_per_atom": -3.277, "energy_above_hull_meV_per_atom": 0, "cohesive_energy_eV_per_atom": 6.33, "band_gap_eV": 5.57, "gap_is_direct": false, "least_direct_gap_eV": 5.73, "density_g_per_cm3": 2.91, "volume_Å3_per_atom": 13.24, "magnetic_order": "none", "dimensions_of_bonding": 3, "is_polar": false, "nearest_neighbours_Å": {"Si–O": 1.59, "Ca–O": 2.27}, "neighbours": {"Ca1": "7 O at 2.34 to 2.60 Å", "Ca2 and Ca3": "6 O at 2.27 to 2.54 Å [CaO₆ octahedron, uneven bonds, angles 64 to 110°; more O from 3.27 Å]", "Si1, Si2 and Si3": "4 O at 1.59 to 1.67 Å [SiO₄ tetrahedron, angles 103 to 122°]", "O1, O2, O6 and O7": "1 Si at 1.60 to 1.62 Å and 3 Ca at 2.31 to 2.54 Å", "O3 and O4": "1 Si at 1.59 to 1.60 Å and 2 Ca at 2.27 to 2.35 Å", "O5, O8 and O9": "2 Si at 1.64 to 1.67 Å (139 to 150° apart) and 1 Ca at 2.41 to 2.60 Å"}, "shortest_distances_of_other_pairs_Å": {"Ca–Si": 3.07, "Si–Si": 3.11, "Ca–Ca": 3.51}, "lowest_mixture_of_other_formulas": [{"formula": "Ca3Si2O7", "space_group": "Ima2", "share_of_atoms": 0.8, "formation_energy_eV_per_atom": -3.306, "structure_is_from": "the Materials Project"}, {"formula": "SiO2", "space_group": "P3_221", "share_of_atoms": 0.2, "formation_energy_eV_per_atom": -3.021, "structure_is_from": "the Materials Project"}], "energy_above_that_mixture_meV_per_atom": -28}, "measured": ["Measured at an unlisted temperature: a = 7.065 Å, b = 7.320 Å, c = 7.926 Å, α = 103.43°, β = 95.22° and γ = 90.06° (Ohashi, Physics and Chemistry of Minerals, 1984; COD 9005777). The relaxed volume is 0.1% larger. In the measured cell, the relaxed fractional coordinates put every atom within 0.02 Å of its measured place.", "The measured enthalpy of formation is −3.389 eV per atom, at room temperature, taken here to be of the form with space group P-1 (quoted by Friedrich et al., arXiv:1811.08952, 2018).", "The measured heat capacity is 17.24 J/(K·mol of atoms), at 298 K (assessed by Robie and Hemingway, U.S. Geological Survey Bulletin 2131, 1995).", "The measured standard entropy is 16.34 J/(K·mol of atoms), at 298 K (assessed by Robie and Hemingway, U.S. Geological Survey Bulletin 2131, 1995).", "The measured linear thermal expansion is 10.4 × 10⁻⁶/K, as a mean over that range, up to 1,273 K, from the unit-cell parameters (assessed by Liu et al., American Mineralogist, 2012). Expansion usually quickens as a crystal warms, so a value that takes in higher temperatures tends to lie above the one at 300 K.", "A measured enthalpy of formation is usually for about 298 K, and from the elements in their standard states. It includes zero-point motion and the heat that the compound and its elements take up from 0 K, which a calculated formation energy leaves out.", "Measured: density 2.905 g/cm³ (wollastonite, triclinic).", "Measured: density 2.9 g/cm³ (wollastonite (β)).", "Measured: density 2.92 g/cm³ (β (wollastonite)).", "Measured: formation enthalpy -1567.3 kJ/mol (wollastonite, 298 K).", "Measured: formation enthalpy -1633.2 kJ/mol (wollastonite, 298 K).", "Measured: formation enthalpy -1628.4 kJ/mol, or -3.3754 eV/atom (α (cyclowollastonite), 298.15 K).", "Measured: volume 13.26 Å³/atom (diffraction).", "Measured: volume 13.36 Å³/atom (diffraction)."], "notes_on_the_results": {"notes": ["Through its 7 O, Ca1 shares edges with 6 Ca and 2 Si, and corners with 4 Si. Through their 6 O, Ca2 and Ca3 each share edges with 4 Ca and 1 Si, and corners with 5 Si. Through their 4 O, Si1 and Si2 each share an edge with 1 Ca, and corners with 5 Ca and 2 Si (Si–O–Si 139 to 150°). Through its 4 O, Si3 shares edges with 2 Ca, and corners with 4 Ca and 2 Si (Si–O–Si 139 to 140°).", "Another structure of this formula, a measured one (COD 9011452) in space group P2_1/c, is level with the crystal, and has nearly the same volume.", "The relaxed crystal is itself among the listed phases, one from the Materials Project, and the Materials Project or the COD lists a sample in its space group.", "No moments survive from a start with parallel spins.", "The band gap is indirect, from the zone-boundary point k = (0.5, 0.5, −0.5) to Γ. The least direct gap lies at Γ. Here k is in the reciprocal axes of the conventional cell."]}, "run_times": {"relaxation_and_ground_state": ["The learned potential PET-MAD, first guess at the structure, which DFT may not use (30 atoms): 23 s on 4 vCPUs (AMD EPYC).", "r²SCAN single point, 2 runs (30 atoms): 12 s (24 k-points, spin-polarised) and 17 s (96 k-points) on 16 vCPUs (AMD EPYC).", "r²SCAN relaxation (30 atoms, 24 k-points, 5 steps): 8 s on 16 vCPUs (AMD EPYC).", "r²SCAN single point with band energies, 2 runs (30 atoms, 24 k-points): 11 s (bands at 29 k-points) and 20 s (bands at 105 k-points) on 16 vCPUs (AMD EPYC).", "Together these used 20 vCPU-minutes."]}}